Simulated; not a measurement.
{"material": "amorphous SiO₂/largely crystalline HfO₂ with an oxide layer of Sm, at 10.9×10¹⁴ cations/cm²", "family": "thinner and thicker dipole layers between amorphous silica and largely crystalline hafnia", "design": {"dopant": "Sm", "codopant": null, "share": 50, "cations": 12}, "added_cations_1e14_per_cm2": {"Sm": 10.88}, "method": "Learned potentials made this structure. NEP89 quenched the two films, and PET-MAD relaxed them, and then, with every mass set to 25 u, melted the middle of the stack at 5000 K, held it at 3200 K for 4.5 ps, cooled it to 1400 K in 9 ps and then to 100 K, and relaxed it. r²SCAN in our DFT code at 500 eV (PAW, Γ point, dipole correction) then relaxed it for up to 12 steps, towards 0.12 eV/Å. Atoms tagged 0 stayed where the potentials put them, and those tagged 2 moved as one body. The undoped stacks' and crystalline oxides' values were calculated beforehand in our DFT code, with the same PAW files. A threshold shift is the vacuum step of a blank, which is the same stack with a layer of HfO₂, less this stack's. The learned potential is poor for open 4f shells, so it melted Y in place of Sm, and only the DFT relaxation tells the two apart. There Sm is trivalent, with its 4f electrons held in the core, so their levels are left out of the gap. The blank's layer has as many cations as this one. What HSE06 adds to the blank is taken from a blank with eight. No cell was tested for whether bonds still join the silica to the hafnia.", "check_against_measurements": "At this dose the method failed its check. With La, Al and Y, mean shifts from the blank were 0.37 V off, where predicting no shift gives 0.29, though the three came out in the measured order. From the stack with no layer, which wasn't the check's zero, they were 0.20 V off. The measured values were interpolated or scaled from other doses, and the other elements and quantities are unchecked at this one. No measured shift was compared for Sm.", "limits": "There is no silicon channel, gate metal or fixed charge, and the layer was put at the interface by hand. The potentials have no explicit long-range electrostatics. PET-MAD's energies favour large dipoles more than r²SCAN's do, so it probably exaggerates differences between layers. The slab's free faces can set its gap. The melt's height is fixed by an assumed volume for each oxide, which the added thickness mostly repeats.", "note": "This is one small glass. Its step scatters from glass to glass by 0.6 to 1.2 V, depending on the layer, so only the mean of many is a prediction. A state's shares are as our DFT code divides it among the atoms, and another division would give other shares.", "caution": "Some of these results are doubtful; see the notes after them.", "zero_of_the_shifts": "The blank only adds HfO₂ to HfO₂, which should shift nothing, yet its vacuum step lies 0.41 ± 0.05 V from that of the stack with no layer, for an unknown cause. So the zero of these shifts is unsure by about that much, and those from the blank were mostly more negative than the measured ones.", "threshold_shift_of_all_cells_V": {"mean": -0.687, "standard_error": 0.083, "cells": 125, "mean_from_the_stack_with_no_layer": -0.275}, "r2SCAN": {"vacuum_step_hafnia_less_silica_eV": -0.306, "slab_gap_eV": 3.229, "highest_filled_state_shares": {"O": 0.94, "Si": 0.0, "Hf": 0.06, "Sm": 0.01}, "lowest_empty_state_shares": {"O": 0.45, "Si": 0.03, "Hf": 0.01, "Sm": 0.51}, "threshold_shift_V": -1.617, "largest_force_left_eV_per_angstrom": 0.405, "dopants": {"Sm": {"effective_coordination_number": 5.32, "oxygen_bond_angstrom": 2.338, "share_of_its_oxygens_on_Si": 0.54, "share_of_its_oxygens_on_Hf": 0.5}}, "Si_O_Si_bridges": 37, "oxygens_on_one_Si": 22, "O_O_bonds": 0}, "structure_from_the_learned_potentials": {"cell_angstrom": [10.5, 10.5, 31.0], "elements": "O O O O O O Si O Si Si Si O O O O O Si Si Si O O O O O O Si Si Si O O O Si O O O O Si O O O O Si O O O O Si Si O O Si Si O O Si O O O O O Si Si Si Si O O O Si O O O Si O O Hf O O Hf Hf Hf O O O Hf O O O O Hf O O O Hf O O Hf O O O O Hf O Hf O O Hf O O O O O O Hf Hf Hf O Hf Hf O O O Hf Hf O Hf O O O Hf O Hf O O O O O O O O Hf Hf O O Hf O Sm Sm Sm O O O O Sm Sm O Sm O Sm Sm O O O O Sm O Sm O O Sm Sm O O O O", "tags": "010001100100101110101101100111011110100001101111011100001100000110101010222211121121122122122121222111221222211122111111122211121211212121222211111111111111111111111111111111", "positions_angstrom": [[2.609, 7.785, 8.347], [4.794, 5.223, 12.307], [5.663, 5.964, 8.564], [4.306, 8.141, 6.399], [8.296, 1.01, 6.236], [2.96, 0.403, 15.097], [9.099, 1.494, 17.646], [8.242, 5.737, 7.559], [5.286, 4.387, 8.498], [8.814, 3.929, 11.482], [10.488, 8.053, 6.513], [6.395, 3.799, 7.489], [2.993, 1.592, 12.375], [2.153, 3.563, 5.779], [5.278, 3.804, 10.005], [1.517, 9.97, 9.056], [0.918, 4.866, 12.01], [8.825, 5.439, 6.073], [1.328, 8.352, 9.075], [3.838, 4.085, 7.836], [4.928, 0.749, 10.58], [1.336, 3.634, 12.988], [0.274, 1.742, 6.069], [7.274, 4.38, 11.61], [7.103, 9.891, 10.113], [6.728, 1.001, 6.566], [0.624, 3.317, 6.313], [4.517, 10.478, 14.909], [7.862, 7.018, 9.766], [9.454, 9.533, 15.591], [6.477, 1.127, 8.194], [5.866, 0.124, 9.377], [9.17, 2.597, 12.302], [10.153, 10.475, 10.825], [5.472, 2.637, 12.359], [6.797, 8.0, 7.583], [0.369, 3.537, 9.446], [1.538, 8.068, 5.995], [9.853, 0.628, 8.263], [2.889, 5.972, 6.324], [6.051, 10.086, 6.142], [1.63, 7.813, 12.128], [0.902, 2.005, 9.877], [4.785, 4.361, 5.419], [5.039, 0.332, 13.361], [1.254, 4.476, 10.433], [4.556, 1.269, 12.075], [0.36, 0.509, 9.484], [9.567, 6.902, 5.775], [9.316, 3.686, 9.906], [9.278, 0.499, 14.897], [7.095, 6.051, 15.319], [9.976, 4.324, 5.743], [4.895, 9.647, 8.464], [7.15, 6.618, 8.376], [6.222, 2.207, 5.582], [4.868, 8.908, 15.181], [9.801, 5.14, 12.034], [7.487, 4.775, 5.31], [0.604, 3.731, 7.867], [3.409, 4.463, 6.302], [5.507, 8.925, 7.145], [6.265, 3.812, 5.868], [5.655, 4.108, 11.568], [3.142, 8.303, 12.329], [0.049, 7.833, 8.165], [7.922, 0.396, 14.03], [2.859, 7.511, 6.764], [6.519, 6.968, 14.079], [9.984, 9.557, 6.164], [0.247, 0.818, 14.284], [9.77, 0.587, 6.656], [8.869, 3.555, 23.676], [1.876, 8.806, 23.683], [7.119, 10.22, 24.161], [3.619, 1.16, 25.69], [0.579, 8.567, 13.084], [3.49, 0.666, 20.283], [1.727, 3.358, 21.514], [5.371, 2.307, 25.264], [2.078, 4.489, 19.84], [5.421, 7.123, 19.661], [3.624, 8.851, 25.641], [5.673, 1.43, 18.044], [3.686, 9.964, 21.906], [1.872, 6.084, 23.873], [7.122, 6.411, 25.685], [0.092, 7.459, 21.49], [7.12, 4.97, 24.16], [1.871, 3.556, 23.679], [7.198, 2.238, 21.72], [5.374, 3.553, 23.677], [3.62, 10.219, 24.165], [10.354, 2.13, 21.113], [8.87, 8.804, 23.679], [7.073, 5.826, 20.186], [0.122, 6.411, 25.688], [5.369, 0.833, 23.876], [7.121, 1.161, 25.686], [0.121, 4.505, 22.076], [1.875, 6.315, 16.729], [8.204, 6.615, 18.675], [8.87, 2.308, 25.261], [3.622, 3.602, 25.635], [3.575, 4.731, 21.974], [1.873, 7.555, 25.265], [1.871, 0.834, 23.875], [0.12, 1.162, 25.688], [3.623, 6.409, 25.686], [8.362, 4.274, 19.773], [6.367, 3.199, 17.077], [1.843, 1.754, 19.681], [0.121, 10.221, 24.164], [3.621, 4.97, 24.16], [8.889, 8.617, 21.621], [1.828, 9.723, 20.016], [5.446, 3.13, 21.553], [3.71, 5.717, 20.166], [4.778, 3.538, 14.929], [0.836, 8.012, 16.961], [5.257, 1.723, 19.978], [5.372, 7.556, 25.261], [1.871, 2.307, 25.263], [0.12, 8.852, 25.639], [1.712, 8.485, 21.636], [3.488, 2.188, 21.689], [7.2, 9.832, 22.051], [8.871, 0.831, 23.873], [0.182, 0.389, 20.083], [5.369, 8.805, 23.677], [4.64, 4.266, 16.795], [2.542, 4.252, 16.117], [5.372, 6.082, 23.871], [0.125, 10.038, 22.018], [7.118, 8.853, 25.636], [9.887, 2.857, 17.99], [7.121, 3.604, 25.638], [3.294, 7.362, 21.172], [0.118, 3.603, 25.635], [0.121, 4.971, 24.161], [8.872, 7.556, 25.264], [8.872, 6.083, 23.874], [7.399, 7.312, 21.439], [8.786, 3.391, 21.553], [5.532, 0.838, 15.89], [9.145, 8.447, 17.76], [6.781, 2.528, 14.836], [5.168, 8.135, 17.729], [7.016, 8.99, 17.185], [1.722, 6.188, 12.44], [3.895, 2.659, 17.78], [0.978, 7.882, 10.582], [8.682, 8.696, 10.63], [4.261, 6.945, 13.579], [7.666, 4.548, 15.152], [2.851, 2.778, 14.393], [9.248, 9.399, 19.82], [1.608, 3.314, 18.069], [1.271, 9.147, 15.085], [5.38, 4.54, 19.973], [4.579, 10.134, 18.683], [10.178, 0.335, 17.989], [5.781, 6.034, 16.387], [7.23, 8.909, 15.074], [8.832, 1.655, 15.993], [8.786, 4.789, 17.582], [2.572, 7.165, 15.059], [7.068, 4.765, 22.021], [0.543, 1.558, 12.262], [5.507, 8.596, 21.508], [7.67, 1.221, 18.317], [3.478, 6.078, 17.959], [8.306, 6.951, 15.933], [0.379, 5.202, 17.387]]}, "structure_after_r2SCAN": {"cell_angstrom": [10.5, 10.5, 31.0], "elements": "O O O O O O Si O Si Si Si O O O O O Si Si Si O O O O O O Si Si Si O O O Si O O O O Si O O O O Si O O O O Si Si O O Si Si O O Si O O O O O Si Si Si Si O O O Si O O O Si O O Hf O O Hf Hf Hf O O O Hf O O O O Hf O O O Hf O O Hf O O O O Hf O Hf O O Hf O O O O O O Hf Hf Hf O Hf Hf O O O Hf Hf O Hf O O O Hf O Hf O O O O O O O O Hf Hf O O Hf O Sm Sm Sm O O O O Sm Sm O Sm O Sm Sm O O O O Sm O Sm O O Sm Sm O O O O", "tags": "010001100100101110101101100111011110100001101111011100001100000110101010222211121121122122122121222111221222211122111111122211121211212121222211111111111111111111111111111111", "positions_angstrom": [[2.609, 7.785, 8.347], [4.738, 5.216, 12.214], [5.663, 5.964, 8.564], [4.306, 8.141, 6.399], [8.296, 1.01, 6.236], [3.245, 0.364, 14.964], [9.172, 1.548, 17.452], [8.242, 5.737, 7.559], [5.286, 4.387, 8.498], [8.673, 4.153, 11.412], [10.488, 8.053, 6.513], [6.395, 3.799, 7.489], [3.214, 1.725, 12.289], [2.153, 3.563, 5.779], [5.19, 3.76, 9.957], [1.517, 9.954, 9.088], [0.863, 4.882, 11.9], [8.825, 5.439, 6.073], [1.315, 8.339, 9.069], [3.838, 4.085, 7.836], [5.006, 0.788, 10.508], [1.077, 3.557, 12.8], [0.274, 1.742, 6.069], [7.192, 4.738, 11.285], [7.115, 9.819, 10.147], [6.728, 1.001, 6.566], [0.624, 3.317, 6.313], [4.799, 10.522, 14.757], [7.851, 6.984, 9.774], [9.795, 9.501, 15.48], [6.477, 1.127, 8.194], [5.93, 0.082, 9.365], [8.624, 2.886, 12.44], [10.037, 10.394, 10.761], [5.74, 2.7, 12.18], [6.797, 8.0, 7.583], [0.378, 3.499, 9.443], [1.538, 8.068, 5.995], [9.853, 0.628, 8.263], [2.889, 5.972, 6.324], [6.051, 10.086, 6.142], [1.414, 7.771, 12.143], [0.852, 1.966, 9.923], [4.785, 4.361, 5.419], [5.358, 0.445, 13.228], [1.237, 4.537, 10.331], [4.728, 1.378, 11.975], [0.334, 0.464, 9.489], [9.567, 6.902, 5.775], [9.334, 3.579, 9.985], [9.662, 0.468, 14.849], [7.175, 6.088, 14.722], [9.976, 4.324, 5.743], [4.895, 9.647, 8.464], [7.15, 6.618, 8.376], [6.222, 2.207, 5.582], [5.112, 8.934, 14.945], [9.756, 5.285, 11.898], [7.487, 4.775, 5.31], [0.604, 3.731, 7.867], [3.409, 4.463, 6.302], [5.507, 8.925, 7.145], [6.265, 3.812, 5.868], [5.657, 4.194, 11.444], [2.758, 8.497, 12.636], [0.049, 7.833, 8.165], [8.705, 0.343, 13.53], [2.859, 7.511, 6.764], [6.849, 7.143, 13.484], [9.984, 9.557, 6.164], [0.626, 1.023, 14.405], [9.77, 0.587, 6.656], [9.056, 3.54, 23.47], [2.063, 8.791, 23.476], [7.306, 10.205, 23.955], [3.806, 1.145, 25.484], [0.176, 8.363, 12.981], [3.648, 0.704, 20.093], [1.949, 3.402, 21.318], [5.558, 2.292, 25.058], [2.238, 4.544, 19.625], [5.553, 7.097, 19.487], [3.812, 8.836, 25.435], [5.809, 1.547, 17.818], [3.798, 9.982, 21.716], [2.059, 6.069, 23.667], [7.309, 6.396, 25.479], [0.298, 7.501, 21.214], [7.308, 4.955, 23.953], [2.059, 3.541, 23.472], [7.388, 2.26, 21.446], [5.561, 3.538, 23.471], [3.807, 10.204, 23.958], [10.464, 2.178, 20.811], [9.058, 8.789, 23.473], [7.217, 5.819, 19.981], [0.309, 6.396, 25.481], [5.556, 0.818, 23.669], [7.308, 1.146, 25.479], [0.32, 4.503, 21.868], [2.046, 6.34, 16.669], [8.038, 6.672, 18.328], [9.057, 2.293, 25.054], [3.809, 3.587, 25.429], [3.729, 4.724, 21.758], [2.06, 7.54, 25.059], [2.058, 0.819, 23.668], [0.307, 1.147, 25.482], [3.81, 6.394, 25.48], [8.586, 4.375, 19.544], [6.496, 3.416, 16.905], [2.031, 1.812, 19.55], [0.308, 10.206, 23.957], [3.808, 4.955, 23.953], [9.093, 8.632, 21.432], [2.005, 9.766, 19.78], [5.637, 3.127, 21.36], [3.891, 5.714, 19.951], [4.786, 3.329, 14.677], [1.208, 8.126, 16.876], [5.37, 1.805, 19.735], [5.559, 7.541, 25.055], [2.058, 2.292, 25.057], [0.307, 8.837, 25.432], [1.912, 8.534, 21.416], [3.682, 2.179, 21.526], [7.435, 9.87, 21.848], [9.058, 0.816, 23.667], [0.345, 0.422, 19.901], [5.556, 8.79, 23.47], [4.713, 4.257, 16.414], [2.586, 4.318, 15.932], [5.559, 6.067, 23.664], [0.311, 10.069, 21.811], [7.306, 8.838, 25.429], [9.924, 2.961, 17.509], [7.308, 3.589, 25.431], [3.418, 7.354, 20.928], [0.305, 3.588, 25.428], [0.308, 4.956, 23.954], [9.059, 7.541, 25.058], [9.059, 6.068, 23.667], [7.634, 7.331, 21.17], [8.965, 3.447, 21.326], [5.859, 0.813, 15.714], [9.439, 8.403, 17.63], [6.941, 2.508, 14.305], [5.469, 8.152, 17.504], [7.342, 9.08, 16.916], [1.716, 6.164, 12.379], [4.026, 2.647, 17.433], [0.977, 7.839, 10.558], [8.618, 8.516, 11.016], [4.384, 7.008, 13.478], [7.69, 4.58, 14.563], [2.69, 2.616, 14.28], [9.409, 9.447, 19.624], [1.644, 3.329, 17.866], [1.61, 9.099, 14.841], [5.555, 4.535, 19.807], [4.835, 10.148, 18.511], [10.333, 0.49, 17.831], [5.71, 6.06, 15.552], [7.549, 8.97, 14.776], [8.818, 1.474, 15.803], [8.717, 4.858, 17.189], [2.721, 7.065, 14.967], [7.248, 4.777, 21.821], [-0.13, 1.582, 12.269], [5.69, 8.675, 21.232], [7.785, 1.354, 18.192], [3.77, 6.009, 17.727], [8.309, 6.881, 15.579], [0.414, 5.4, 17.237]]}, "notes_on_the_results": {"known_limit": "Where our DFT code holds a lanthanide's 4f shell in the core, it uses pslibrary's PAW files with an added f projector. That projector was set by agreement with VASP, so a repeat in VASP isn't wholly independent. "}, "run_times": ["melt and quench of 2 cells with the learned potential PET-MAD, 64 runs (174 atoms): 2,109 to 6,602 s each on 4 vCPUs (AMD EPYC, Intel Xeon).", "r²SCAN relaxation in our DFT code, 126 runs (174 atoms): 210 to 1,578 s each on 16 vCPUs (AMD EPYC, Intel Xeon).", "HSE06 single point in our DFT code, 4 runs (174 atoms): 785 to 1,140 s each on 16 vCPUs (AMD EPYC, Intel Xeon)."]}